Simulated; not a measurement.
{"formula": "K2MnS3", "space_group": "Cmcm", "property": "relaxed structure and formation energy", "method": {"name": "r²SCAN+rVV10", "program": "dft"}, "notes": ["The hull is built from a list of measured and predicted phases of these elements, in the same method. Most of those were relaxed by a learned potential and then loosely by DFT, which in a few left the potential's cell as it was.", "In our tests the cohesive energies of 22 transition metals missed by 0.4 eV per atom on average, and a compound carries its elements' errors in proportion.", "A label such as S1 counts that element's sites, in the structure's order.", "The formation energy is relative to bcc K, antiferromagnetic δ-Mn (lower in r²SCAN+rVV10 than its usual form) and orthorhombic S₈.", "r²SCAN+rVV10 can give a metal moments that are too large, or that the real one lacks, and can choose the wrong order."], "caution": "Some of these results are doubtful; see the notes after them.", "structure": {"cell": {"a": 11.463, "b": 8.345, "c": 6.186}, "sites": [["K", "8g", 0.1519, 0.162, 0.25], ["Mn", "4c", 0, 0.5742, 0.25], ["S", "4c", 0, 0.8391, 0.25], ["S", "8e", 0.363, 0, 0]], "relaxed_in": "r²SCAN+rVV10", "before_relaxation": {"source": "a calculated one from the Alexandria database", "space_group": "C2/c", "cell": {"a": 11.784, "b": 8.43, "c": 6.222, "beta": 90.68}, "sites": [["K", "8f", 0.1532, 0.1608, 0.2442], ["Mn", "4e", 0, 0.5768, 0.25], ["S", "4e", 0, 0.8389, 0.25], ["S", "8f", 0.1328, 0.4972, 0.5006]]}}, "values": {"formation_energy_eV_per_atom": -1.12, "energy_above_hull_meV_per_atom": 53, "cohesive_energy_eV_per_atom": 3.54, "band_gap_eV": 0.0, "states_at_fermi_level_per_eV_per_atom": 0.06, "unenhanced_sommerfeld_coefficient_mJ_per_K2_per_mol_of_atoms": 0.15, "density_g_per_cm3": 2.57, "volume_Å3_per_atom": 24.65, "magnetic_order": "antiferromagnetic", "kind_of_order_is_decided_in_this_method": false, "net_moment_μB_per_formula_unit": 0.0, "dimensions_of_bonding": 3, "is_polar": false, "nearest_neighbours_Å": {"Mn–S": 2.21, "K–S": 3.17}, "neighbours": {"K": "7 S at 3.17 to 3.55 Å and 1 K at 3.48 Å [1 more S at 4.26 Å]", "Mn": "5 S (1 at 2.21 and 4 at 2.29 Å) [MnS₅ square pyramid]", "S1": "1 Mn at 2.21 Å and 6 K (2 at 3.21 and 4 at 3.55 Å)", "S2": "2 Mn at 2.29 Å (93° apart) and 4 K (2 at 3.17 and 2 at 3.22 Å)"}, "shortest_distances_of_other_pairs_Å": {"Mn–Mn": 3.33, "K–Mn": 3.86}, "lowest_mixture_of_other_formulas": [{"formula": "K2S3", "space_group": "Cmc2_1", "share_of_atoms": 0.417, "formation_energy_eV_per_atom": -0.972, "structure_is_from": "the Materials Project"}, {"formula": "K2Mn3S4", "space_group": "P2/c", "share_of_atoms": 0.375, "formation_energy_eV_per_atom": -1.298, "structure_is_from": "the Materials Project"}, {"formula": "K2MnS2", "space_group": "Ibam", "share_of_atoms": 0.208, "formation_energy_eV_per_atom": -1.351, "structure_is_from": "the Materials Project"}], "energy_above_that_mixture_meV_per_atom": 53}, "notes_on_the_results": {"notes": ["DFT reaches this structure both by itself and after a learned potential has taken the relaxation's first steps. No distortion of lower symmetry was looked for, except any that an order of spins or orbitals brings, so the crystal may be unstable against one.", "The states at the Fermi level are averaged over about 0.1 eV. Its bands overlap so little that this average may be what gives it most of them, so they and the Sommerfeld coefficient are only rough.", "The crystal's relaxation began in space group C2/c with 12 atoms in the primitive cell, and ended within 0.03 Å of the higher symmetry of space group Cmcm.", "Through its 5 S, Mn shares edges with 2 Mn. That count leaves out K.", "Another structure of this formula, one from Alexandria in space group C2/c, is level with the crystal, and has nearly the same volume.", "The magnetic order is undecided, since the lowest states are too close to rank with confidence.", "Any gap is under 0.05 eV, as the valence and conduction bands touch or nearly do. They are at most 0.02 eV apart.", "Its bands, in r²SCAN+rVV10, touch or overlap only slightly, and that functional can close a real gap."], "on_the_method": {"known_error": "On compounds with a large volume per atom in our tests, it missed measured formation enthalpies by 0.06 eV per atom and volumes by 1.7% on average. Its competing phases and elements may have used any of our builds. Put on one zero, their energies agreed within 0.13 meV per atom in nine of ten, but about one magnetic run in fifty ended in another state."}}, "run_times": {"relaxation_and_ground_state": ["The learned potential PET-OMat, first guess at the structure, which DFT may not use (12 atoms): 12 s on 4 vCPUs (AMD EPYC).", "r²SCAN+rVV10 single point, 6 runs (12 atoms): from 13 s (36 k-points, light settings) to 24 s (36 k-points, spin-polarised, light settings) on 4 vCPUs (Intel Xeon), summing to 1.9 min.", "r²SCAN+rVV10 single point, 13 runs (spin-polarised): from 6 s (24 atoms, 24 k-points, light settings) to 19 s (48 atoms, 16 k-points, light settings) on 16 vCPUs, summing to 2.5 min.", "r²SCAN+rVV10 relaxation, 9 runs: from 11 s (12 atoms, 30 k-points, spin-polarised, 4 steps) to 89 s (24 atoms, 36 k-points, spin-polarised, 7 steps) on 16 vCPUs, summing to 4.3 min.", "r²SCAN+rVV10 single point with band energies, 3 runs (24 atoms, 60 k-points, spin-polarised): from 12 s (bands at 20 k-points) to 35 s (bands at 104 k-points) on 16 vCPUs (AMD EPYC), summing to 66 s.", "Together these used 2.3 vCPU-hours."]}}